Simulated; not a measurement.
{"series": "Core levels after adsorption of GaMe3 on NHx-ended silicon nitride", "what_changes": "its form and face", "about": "These values are gathered from the members' own records, and the series may have further members that aren't given here. A pair of members is compared in the methods that have both. The methods disagree on it if two put it in opposite orders, each by more than any stated margin, and it's otherwise too close to tell if one is within that margin. Signs are counted likewise. A percentage is null where the mean size is within the margin. Agreement between methods doesn't show that they're right.", "quantities": [{"quantity": "Ga 2p3/2 binding energy from the clean face's vacuum level, in eV", "methods_and_checks": ["Plane-wave PAW DFT in VASP 6.6.1, as the difference of total energies with and without a core hole, corrected on a surface for the hole's periodic images. Each functional takes the same structure, which r²SCAN+rVV10 in our DFT code relaxed, mostly from a learned potential's proposal. Each element's binding energies are tied to one measured line, so the functionals' agreement on their size shows little, and it's their changes between members that test them. The runs have a frozen core, and on our test molecules r²SCAN's 2p shifts of Al, Si, P and S were on average 6 to 7% larger than all-electron PySCF's, by up to 0.6 eV, and some metals' were off by as large a share or more. A small shift whose initial- and final-state parts nearly cancel can be off by a larger one. A member with unlike atoms of an element gives the sort that its note names. Unless the quantity names an element, that atom can be of another element from one member to the next, as the one that binds comes first. Outside metals each face has its own zero, its vacuum level, so a change of binding energy between faces includes that of their potentials, and spectra wouldn't show it as it stands. Members can differ in their site and coverage, and their own records have the known errors."], "members": [{"member": "β-Si₃N₄(0001) with 6.0 NH₂ and 6.0 NH per nm²", "note": "2p3/2 of Ga in GaMe3, bonded to 3 C, and to N of the surface; its sort is unchecked against measurements", "r²SCAN": 1120.03, "HSE06": 1120.03, "PBEsol": 1119.92}, {"member": "β-Si₃N₄(10-10) with 4.5 NH₂ and 4.5 NH per nm²", "note": "2p3/2 of Ga in GaMe3, bonded to 3 C, and to N of the surface; its sort is unchecked against measurements", "r²SCAN": 1120.42, "HSE06": 1120.41, "PBEsol": 1120.3}, {"member": "amorphous Si₃N₄ with 4.3 NH₂ and 4.3 NH per nm²", "note": "2p3/2 of Ga in GaMe3, bonded to 3 C, and to N of the surface; its sort is unchecked against measurements", "r²SCAN": 1120.24, "HSE06": 1120.23, "PBEsol": 1120.13}], "agreement": {"margin": 0.1, "all methods": {"on_each_member's_sign": {"agree": 3, "disagree": 0}, "on_each_pair's_order": {"agree": 3, "disagree": 0}}, "HSE06 against r²SCAN": {"on_each_member's_sign": {"agree": 3, "disagree": 0}, "on_each_pair's_order": {"agree": 3, "disagree": 0}, "mean_difference": -0.00667, "mean_absolute_difference_as_percent_of_the_mean_size": 0.0, "mean_absolute_difference_in_changes_between_members_as_percent_of_their_mean_size": 2.6}, "PBEsol against r²SCAN": {"on_each_member's_sign": {"agree": 3, "disagree": 0}, "on_each_pair's_order": {"agree": 3, "disagree": 0}, "mean_difference": -0.113, "mean_absolute_difference_as_percent_of_the_mean_size": 0.0, "mean_absolute_difference_in_changes_between_members_as_percent_of_their_mean_size": 2.6}}}, {"quantity": "shift from free GaMe3's Ga bonded to 3 C, in eV", "methods_and_checks": ["Plane-wave PAW DFT in VASP 6.6.1, as the difference of total energies with and without a core hole, corrected on a surface for the hole's periodic images. Each functional takes the same structure, which r²SCAN+rVV10 in our DFT code relaxed, mostly from a learned potential's proposal. Each element's binding energies are tied to one measured line, so the functionals' agreement on their size shows little, and it's their changes between members that test them. The runs have a frozen core, and on our test molecules r²SCAN's 2p shifts of Al, Si, P and S were on average 6 to 7% larger than all-electron PySCF's, by up to 0.6 eV, and some metals' were off by as large a share or more. A small shift whose initial- and final-state parts nearly cancel can be off by a larger one. A member with unlike atoms of an element gives the sort that its note names. Unless the quantity names an element, that atom can be of another element from one member to the next, as the one that binds comes first. Outside metals each face has its own zero, its vacuum level, so a change of binding energy between faces includes that of their potentials, and spectra wouldn't show it as it stands. Members can differ in their site and coverage, and their own records have the known errors."], "members": [{"member": "β-Si₃N₄(0001) with 6.0 NH₂ and 6.0 NH per nm²", "note": "2p3/2 of Ga in GaMe3, bonded to 3 C, and to N of the surface; counted from free GaMe3's Ga bonded to 3 C; its sort is unchecked against measurements", "r²SCAN": -3.12, "HSE06": -3.13, "PBEsol": -3.15}, {"member": "β-Si₃N₄(10-10) with 4.5 NH₂ and 4.5 NH per nm²", "note": "2p3/2 of Ga in GaMe3, bonded to 3 C, and to N of the surface; counted from free GaMe3's Ga bonded to 3 C; its sort is unchecked against measurements", "r²SCAN": -2.74, "HSE06": -2.75, "PBEsol": -2.77}, {"member": "amorphous Si₃N₄ with 4.3 NH₂ and 4.3 NH per nm²", "note": "2p3/2 of Ga in GaMe3, bonded to 3 C, and to N of the surface; counted from free GaMe3's Ga bonded to 3 C; its sort is unchecked against measurements", "r²SCAN": -2.92, "HSE06": -2.93, "PBEsol": -2.95}], "agreement": {"margin": 0.1, "all methods": {"on_each_member's_sign": {"agree": 3, "disagree": 0}, "on_each_pair's_order": {"agree": 3, "disagree": 0}}, "HSE06 against r²SCAN": {"on_each_member's_sign": {"agree": 3, "disagree": 0}, "on_each_pair's_order": {"agree": 3, "disagree": 0}, "mean_difference": -0.01, "mean_absolute_difference_as_percent_of_the_mean_size": 0.3, "mean_absolute_difference_in_changes_between_members_as_percent_of_their_mean_size": 0.0}, "PBEsol against r²SCAN": {"on_each_member's_sign": {"agree": 3, "disagree": 0}, "on_each_pair's_order": {"agree": 3, "disagree": 0}, "mean_difference": -0.03, "mean_absolute_difference_as_percent_of_the_mean_size": 1.0, "mean_absolute_difference_in_changes_between_members_as_percent_of_their_mean_size": 0.0}}}, {"quantity": "C 1s binding energy from the clean face's vacuum level, in eV", "methods_and_checks": ["Plane-wave PAW DFT in VASP 6.6.1, as the difference of total energies with and without a core hole, corrected on a surface for the hole's periodic images. Each functional takes the same structure, which r²SCAN+rVV10 in our DFT code relaxed, mostly from a learned potential's proposal. Each element's binding energies are tied to one measured line, so the functionals' agreement on their size shows little, and it's their changes between members that test them. The runs have a frozen core, and on our test molecules r²SCAN's 2p shifts of Al, Si, P and S were on average 6 to 7% larger than all-electron PySCF's, by up to 0.6 eV, and some metals' were off by as large a share or more. A small shift whose initial- and final-state parts nearly cancel can be off by a larger one. A member with unlike atoms of an element gives the sort that its note names. Unless the quantity names an element, that atom can be of another element from one member to the next, as the one that binds comes first. Outside metals each face has its own zero, its vacuum level, so a change of binding energy between faces includes that of their potentials, and spectra wouldn't show it as it stands. Members can differ in their site and coverage, and their own records have the known errors."], "members": [{"member": "β-Si₃N₄(0001) with 6.0 NH₂ and 6.0 NH per nm²", "note": "1s of C in GaMe3, bonded to 3 H and Ga; its sort is unchecked against measurements", "r²SCAN": 287.19, "HSE06": 287.2, "PBEsol": 287.27}, {"member": "β-Si₃N₄(10-10) with 4.5 NH₂ and 4.5 NH per nm²", "note": "1s of C in GaMe3, bonded to 3 H and Ga; the mean of 1 at 287.56 and 2 at 287.65 in r²SCAN; its sort is unchecked against measurements", "r²SCAN": 287.62, "HSE06": 287.62, "PBEsol": 287.69}, {"member": "amorphous Si₃N₄ with 4.3 NH₂ and 4.3 NH per nm²", "note": "1s of C in GaMe3, bonded to 3 H and Ga; its sort is unchecked against measurements", "r²SCAN": 287.3, "HSE06": 287.3, "PBEsol": 287.36}], "agreement": {"margin": 0.1, "all methods": {"on_each_member's_sign": {"agree": 3, "disagree": 0}, "on_each_pair's_order": {"agree": 2, "disagree": 0, "too_close_to_tell": 1}}, "HSE06 against r²SCAN": {"on_each_member's_sign": {"agree": 3, "disagree": 0}, "on_each_pair's_order": {"agree": 2, "disagree": 0, "too_close_to_tell": 1}, "mean_difference": 0.00333, "mean_absolute_difference_as_percent_of_the_mean_size": 0.0, "mean_absolute_difference_in_changes_between_members_as_percent_of_their_mean_size": 2.3}, "PBEsol against r²SCAN": {"on_each_member's_sign": {"agree": 3, "disagree": 0}, "on_each_pair's_order": {"agree": 2, "disagree": 0, "too_close_to_tell": 1}, "mean_difference": 0.07, "mean_absolute_difference_as_percent_of_the_mean_size": 0.0, "mean_absolute_difference_in_changes_between_members_as_percent_of_their_mean_size": 4.7}}}, {"quantity": "shift from free GaMe3's C bonded to 3 H and Ga, in eV", "methods_and_checks": ["Plane-wave PAW DFT in VASP 6.6.1, as the difference of total energies with and without a core hole, corrected on a surface for the hole's periodic images. Each functional takes the same structure, which r²SCAN+rVV10 in our DFT code relaxed, mostly from a learned potential's proposal. Each element's binding energies are tied to one measured line, so the functionals' agreement on their size shows little, and it's their changes between members that test them. The runs have a frozen core, and on our test molecules r²SCAN's 2p shifts of Al, Si, P and S were on average 6 to 7% larger than all-electron PySCF's, by up to 0.6 eV, and some metals' were off by as large a share or more. A small shift whose initial- and final-state parts nearly cancel can be off by a larger one. A member with unlike atoms of an element gives the sort that its note names. Unless the quantity names an element, that atom can be of another element from one member to the next, as the one that binds comes first. Outside metals each face has its own zero, its vacuum level, so a change of binding energy between faces includes that of their potentials, and spectra wouldn't show it as it stands. Members can differ in their site and coverage, and their own records have the known errors."], "members": [{"member": "β-Si₃N₄(0001) with 6.0 NH₂ and 6.0 NH per nm²", "note": "1s of C in GaMe3, bonded to 3 H and Ga; counted from free GaMe3's C bonded to 3 H and Ga; its sort is unchecked against measurements", "r²SCAN": -2.39, "HSE06": -2.4, "PBEsol": -2.41}, {"member": "β-Si₃N₄(10-10) with 4.5 NH₂ and 4.5 NH per nm²", "note": "1s of C in GaMe3, bonded to 3 H and Ga; the mean of 1 at -2.02 and 2 at -1.93 in r²SCAN; counted from free GaMe3's C bonded to 3 H and Ga; its sort is unchecked against measurements", "r²SCAN": -1.96, "HSE06": -1.97, "PBEsol": -1.99}, {"member": "amorphous Si₃N₄ with 4.3 NH₂ and 4.3 NH per nm²", "note": "1s of C in GaMe3, bonded to 3 H and Ga; counted from free GaMe3's C bonded to 3 H and Ga; its sort is unchecked against measurements", "r²SCAN": -2.27, "HSE06": -2.29, "PBEsol": -2.32}], "agreement": {"margin": 0.1, "all methods": {"on_each_member's_sign": {"agree": 3, "disagree": 0}, "on_each_pair's_order": {"agree": 2, "disagree": 0, "too_close_to_tell": 1}}, "HSE06 against r²SCAN": {"on_each_member's_sign": {"agree": 3, "disagree": 0}, "on_each_pair's_order": {"agree": 3, "disagree": 0}, "mean_difference": -0.0133, "mean_absolute_difference_as_percent_of_the_mean_size": 0.6, "mean_absolute_difference_in_changes_between_members_as_percent_of_their_mean_size": 2.3}, "PBEsol against r²SCAN": {"on_each_member's_sign": {"agree": 3, "disagree": 0}, "on_each_pair's_order": {"agree": 2, "disagree": 0, "too_close_to_tell": 1}, "mean_difference": -0.0333, "mean_absolute_difference_as_percent_of_the_mean_size": 1.5, "mean_absolute_difference_in_changes_between_members_as_percent_of_their_mean_size": 7.0}}}, {"quantity": "shift from the substrate's own line, of a surface atom that the species has changed, in eV", "methods_and_checks": ["Plane-wave PAW DFT in VASP 6.6.1, as the difference of total energies with and without a core hole, corrected on a surface for the hole's periodic images. Each functional takes the same structure, which r²SCAN+rVV10 in our DFT code relaxed, mostly from a learned potential's proposal. Each element's binding energies are tied to one measured line, so the functionals' agreement on their size shows little, and it's their changes between members that test them. The runs have a frozen core, and on our test molecules r²SCAN's 2p shifts of Al, Si, P and S were on average 6 to 7% larger than all-electron PySCF's, by up to 0.6 eV, and some metals' were off by as large a share or more. A small shift whose initial- and final-state parts nearly cancel can be off by a larger one. A member with unlike atoms of an element gives the sort that its note names. Unless the quantity names an element, that atom can be of another element from one member to the next, as the one that binds comes first. Outside metals each face has its own zero, its vacuum level, so a change of binding energy between faces includes that of their potentials, and spectra wouldn't show it as it stands. Members can differ in their site and coverage, and their own records have the known errors."], "members": [{"member": "β-Si₃N₄(0001) with 6.0 NH₂ and 6.0 NH per nm²", "note": "1s of surface N bonded to 2 H and Si, and to Ga of the species; its sort is unchecked against measurements", "r²SCAN": 2.12, "HSE06": 2.13, "PBEsol": 1.96}, {"member": "β-Si₃N₄(10-10) with 4.5 NH₂ and 4.5 NH per nm²", "note": "1s of surface N bonded to 2 H and Si, and to Ga of the species; its sort is unchecked against measurements", "r²SCAN": 1.22, "HSE06": 1.22, "PBEsol": 1.1}, {"member": "amorphous Si₃N₄ with 4.3 NH₂ and 4.3 NH per nm²", "note": "1s of surface N bonded to 2 H and Si, and to Ga of the species; its sort is unchecked against measurements", "r²SCAN": 2.01, "HSE06": 1.99, "PBEsol": 1.82}], "agreement": {"margin": 0.1, "all methods": {"on_each_member's_sign": {"agree": 3, "disagree": 0}, "on_each_pair's_order": {"agree": 3, "disagree": 0}}, "HSE06 against r²SCAN": {"on_each_member's_sign": {"agree": 3, "disagree": 0}, "on_each_pair's_order": {"agree": 3, "disagree": 0}, "mean_difference": -0.00333, "mean_absolute_difference_as_percent_of_the_mean_size": 0.6, "mean_absolute_difference_in_changes_between_members_as_percent_of_their_mean_size": 3.3}, "PBEsol against r²SCAN": {"on_each_member's_sign": {"agree": 3, "disagree": 0}, "on_each_pair's_order": {"agree": 3, "disagree": 0}, "mean_difference": -0.157, "mean_absolute_difference_as_percent_of_the_mean_size": 8.8, "mean_absolute_difference_in_changes_between_members_as_percent_of_their_mean_size": 7.8}}}]}